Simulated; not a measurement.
{"formula": "CsCrTiF6", "space_group": "C2", "property": "refractive index and optical absorption", "method": {"name": "r²SCAN+U by independent particles, moved to HSE06's gap, without excitons, local fields, phonons or spin–orbit coupling", "program": "dft", "known_error": "We have no test on magnets, and in our tests on 54 other crystals with direct gaps over 1.2 eV, it missed the refractive index measured below the gap by 3% on average."}, "notes": ["The onsets share the error of HSE06's gap. In our tests on 44 magnetic insulators of 3d metals, HSE06 missed the measured gap, mostly an edge of absorption, by 0.7 eV on average, and was usually too wide.", "Coordinates of k are in the reciprocal axes of the conventional cell.", "The remaining notes are on the crystal's structure and ground state.", "In our tests on five chlorides and bromides, the gap in r²SCAN with a U was up to 1.5 eV too narrow. We have tested no fluoride, whose gap may be several eV too narrow.", "r²SCAN+U can choose the wrong magnetic order, or give one to a crystal that really has none.", "With a U, an order of the d orbitals can distort a crystal far more than it really does."], "caution": "Some of these results are doubtful; see the notes after them.", "structure": {"cell": {"a": 10.426, "b": 10.792, "c": 7.265, "beta": 132.41}, "sites": [["Cs", "2a", 0, 0, 0], ["Cs", "2b", 0, 0.2549, 0.5], ["Cr", "4c", 0.0001, 0.6261, 0.7502], ["Ti", "4c", 0.25, 0.3759, 0.2497], ["F", "2a", 0, 0.3179, 0], ["F", "2a", 0, 0.7015, 0], ["F", "2b", 0, 0.551, 0.5], ["F", "2b", 0, 0.9339, 0.5], ["F", "4c", 0.2009, 0.5194, 0.373], ["F", "4c", 0.2019, 0.7322, 0.8742], ["F", "4c", 0.2155, 0.4754, 0.0041], ["F", "4c", 0.2155, 0.7762, 0.5048]], "relaxed_in": "r²SCAN+U (U = 1 eV on Cr and 1.4 eV on Ti)", "starting_structure": "a calculated one from the Alexandria database"}, "values": {"refractive_index_at_long_wavelengths": 1.53, "electronic_permittivity": 2.35, "refractive_index_at_589_nm": 1.57, "refractive_index_at_589_nm_by_polarisation": {"at 9° from a": 1.53, "along b": 1.58, "nearly perpendicular to the ab plane": 1.59}, "birefringence_at_long_wavelengths": 0.041, "birefringence_at_589_nm": 0.064, "abbe_number": 14, "onset_of_direct_absorption_at_1_per_μm_eV": 2.99, "onset_above_band_gap_eV": 0.02, "onset_of_direct_absorption_at_10_per_μm_eV": 3.16, "direct_absorption_at_589_nm_per_μm": 0, "efficiency_of_an_ideal_solar_cell_0.5_μm_thick_by_direct_absorption_percent": 3.8}, "ground_state": {"method": "r²SCAN+U", "program": "dft", "energy_above_hull_meV_per_atom": 8, "magnetic_order": "ferromagnetic"}, "notes_on_the_results": {"notes": ["Every transition is moved up by 1.52 eV, which makes the least direct gap 2.98 eV, as in HSE06. That is also its band gap, to within 0.02 eV.", "The transition across r²SCAN+U's least direct gap, at the zone-boundary point k = (0, 1, 0), is weak: its Kane energy 2|p|²/m is 0.06 eV, as a mean over polarisations. No transition at that point up to 3.0 eV higher has a mean Kane energy of 1 eV.", "Some polarisation reaches 1 per μm at 2.98 eV, but from 3.47 to 3.69 eV none does, and only at 3.89 eV do they all. The first polarisation lies perpendicular to the ab plane and the last along c, 43° apart. In between, the strongest absorption falls back to 0.00 per μm, at 3.55 eV.", "Up to 10 eV, the mean ε₂, smoothed by 0.1 eV, has peaks of 1.0 at 3.2 eV, 0.23 at 3.9 eV, 0.38 at 4.9 eV and 1.4 at 9.6 eV.", "Sunlight (AM1.5G) offers 2.0 mA/cm² above the band gap of 2.97 eV, of which a film 500 nm thick on a mirror, with no reflection at its front, absorbs 1.5. With only the radiative loss of a perfect absorber with that gap, a film's efficiency would be 3.8%. That is as uncertain as the absorption near the edge.", "The shift exceeds the gap that it corrects, so the strength of the absorption near the edge is uncertain. Where that absorption is strong, the index is uncertain too, even at long wavelengths. In a magnet one shift for all transitions is crude, and those within an ion's own shell, which colour many such crystals, are missing.", "A weaker band lies below the main absorption, and the onset at 1 per μm may be either's.", "The remaining notes are on the crystal's structure and ground state.", "The crystal's structure is within 0.1 Å of space group C2/c.", "The crystal's relaxation began in space group Imma with 18 atoms in the primitive cell, and didn't keep that symmetry.", "The lowest calculated mixture of competing phases rests on the fitted energy of Cr, with which that metal's compounds are usually off by 0.1 eV for each of its atoms, and seldom by over 0.3. Alloys and other metal-rich compounds of Cr are left out in r²SCAN+U, and one of them might lower the mixture."]}, "run_times": {"this_property": ["HSE06 single point with band energies (18 atoms, 3×3×3 k-mesh, bands at 7 k-points, spin-polarised): 2.0 min on 16 vCPUs (Intel Xeon).", "r²SCAN+U single point with independent-particle optics (18 atoms, 5×5×5 k-mesh, 164 bands, k·p interpolation between the k-points, spin-polarised): 1.9 min on 16 vCPUs (Intel Xeon).", "r²SCAN+U single point with independent-particle optics (18 atoms, 5×5×5 k-mesh, 1 k-point for the optics, 45 empty bands, spin-polarised): 90 s on 16 vCPUs (Intel Xeon).", "Together these used 85 vCPU-minutes."]}}